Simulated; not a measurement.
{"formula": "Ba2Nd2Cu2Ti2O11", "space_group": "P4/mmm", "property": "effective masses", "method": {"name": "r²SCAN without spin–orbit coupling or phonons, as the bare bands' conductivity masses, averaged over each edge's carriers at 300 K", "program": "Our DFT code and BoltzTraP2 26.3.1", "known_error": "We have no test on magnets, whose masses depend strongly on the functional."}, "notes": ["A carrier's mass is the harmonic mean over directions.", "The distance to the next band is the least at one k-point, among the states within 0.1 eV of the edge.", "Real 4f levels, which are left out, can lie within the gap, and then take the place of a band edge.", "The moments are held in their order, which a real crystal may have lost at 300 K. Another order, even of nearly the same energy, can halve or double a heavy mass.", "Values are capped at 50 mₑ. A heavier mass is only rough, and the interpolation's noise can make it far too light.", "The remaining notes are on the crystal's structure and ground state.", "Nd is calculated as trivalent, with its 4f electrons held in the core, so their moment and levels are left out. Its PAW file is pslibrary's, regenerated with an added f projector that was set by agreement with VASP.", "r²SCAN can choose the wrong magnetic order, or give one to a crystal that really has none."], "caution": "Some of these results are doubtful; see the notes after them.", "structure": {"cell": {"a": 3.907, "c": 15.822}, "sites": [["Ba", "2g", 0, 0, 0.2665], ["Nd", "1a", 0, 0, 0], ["Nd", "1b", 0, 0, 0.5], ["Cu", "2h", 0.5, 0.5, 0.3929], ["Ti", "2h", 0.5, 0.5, 0.1265], ["O", "1c", 0.5, 0.5, 0], ["O", "2h", 0.5, 0.5, 0.243], ["O", "4i", 0, 0.5, 0.1134], ["O", "4i", 0, 0.5, 0.4032]], "relaxed_in": "r²SCAN", "starting_structure": "a measured one from the Crystallography Open Database"}, "values": {"electron_mass_mₑ": 1.0, "electron_masses_by_direction_mₑ": {"in the ab plane": 0.68, "along c": 46}, "electron_density_of_states_mass_mₑ": 2.1, "effective_density_of_conduction_states_at_300_K_per_cm3": 7.6e+19, "distance_to_the_next_conduction_band_of_its_spin_eV": 0.0, "hole_mass_mₑ": 0.59, "hole_masses_by_direction_mₑ": {"in the ab plane": 0.39, "along c": "over 50"}, "hole_density_of_states_mass_mₑ": 2.7, "effective_density_of_valence_states_at_300_K_per_cm3": 1.1e+20, "distance_to_the_next_valence_band_of_its_spin_eV": 0.0}, "ground_state": {"method": "r²SCAN", "program": "our DFT code", "energy_above_hull_meV_per_atom": 0, "magnetic_order_without_4f_moments": "antiferromagnetic"}, "notes_on_the_results": {"notes": ["Two bands of one spin meet at the conduction bottom.", "Holes: 0.39 mₑ in the ab plane and over 4500 along c, with a harmonic mean of 0.59. Their density-of-states mass, with all bands and valleys, is 2.66 mₑ. At the edge's own wavevector, the next band of its spin lies 0.01 eV lower. Among the states within 0.1 eV of the edge, that vertical distance falls to zero.", "The gap of these bands, 0.48 eV, is well under HSE06's, 2.70, but HSE06 can overstate the gaps of such compounds, so either may be the nearer.", "The magnetic cell is twice as large as the crystal's primitive cell. That folds the bands, so the next band can be the same one, brought from another wavevector.", "The remaining notes are on the crystal's structure and ground state.", "Without a U, the gap in r²SCAN of a compound with moments on an open d shell can be several times too narrow."]}, "run_times": {"this_property": ["Our DFT code, r²SCAN single point with band energies, 9 runs (38 atoms, 100 k-points, spin-polarised): from 27 s (bands at 1 k-point) to 2.5 min (bands at 160 k-points) on 16 vCPUs (AMD EPYC), summing to 15 min.", "BoltzTraP2, band interpolation and Boltzmann transport (38 atoms, 8 bands, 528 irreducible k-points): 8 s on 4 vCPUs (Intel Xeon).", "Together these used 4.1 vCPU-hours."]}}